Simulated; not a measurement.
{"formula": "Li2PbHfF8", "space_group": "I-4", "property": "refractive index and optical absorption", "method": {"name": "r²SCAN by independent particles, moved to HSE06's gap, without excitons, local fields, phonons or spin–orbit coupling", "program": "dft", "known_error": "In our tests on 54 crystals with direct gaps over 1.2 eV, it missed the refractive index measured below the gap by 3% on average, while Abbe numbers were about a quarter too high, and absorption near the edge was often only half the measured."}, "notes": ["The onsets share the error of HSE06's gap. In our tests on ten halides of Tl or Pb, HSE06 without spin–orbit coupling missed the measured gap by 0.3 eV on average, either way.", "In our tests on five halides of Tl or Pb, HSE06's gap with the coupling was 0.4 to 1.0 eV narrower than the measured one.", "Coordinates of k are in the reciprocal axes of the conventional cell.", "The remaining notes are on the crystal's structure and ground state.", "The gap of a halide in r²SCAN is typically 25 to 35% too narrow, by our tests.", "With spin–orbit coupling a gap in r²SCAN is usually too narrow, so it needn't be nearer the real one than the gap without."], "caution": "Some of these results are doubtful; see the notes after them.", "values": {"refractive_index_at_long_wavelengths": 1.61, "electronic_permittivity": 2.58, "refractive_index_at_589_nm": 1.62, "refractive_index_at_589_nm_by_polarisation": {"across c": 1.62, "along c": 1.63}, "birefringence_at_long_wavelengths": 0.012, "birefringence_at_589_nm": 0.012, "abbe_number": 57, "onset_of_direct_absorption_at_1_per_μm_eV": 7.38, "onset_above_band_gap_eV": 0.07, "onset_of_direct_absorption_at_10_per_μm_eV": 7.38, "direct_absorption_at_589_nm_per_μm": 0, "efficiency_of_an_ideal_solar_cell_0.5_μm_thick_by_direct_absorption_percent": 0.0}, "structure": {"cell": {"a": 5.171, "c": 11.134}, "sites": [["Li", "2a", 0, 0, 0], ["Li", "2c", 0, 0.5, 0.25], ["Pb", "2b", 0, 0, 0.5], ["Hf", "2d", 0, 0.5, 0.75], ["F", "8g", 0.1259, 0.2836, 0.9062], ["F", "8g", 0.1866, 0.7885, 0.3104]], "relaxed_in": "r²SCAN", "starting_structure": "a calculated one, made by putting other elements into a structure from the Materials Project or the Crystallography Open Database and relaxing it with the learned potential PET-OMat"}, "ground_state": {"method": "r²SCAN", "program": "dft", "energy_above_hull_meV_per_atom": 12, "magnetic_order": "none"}, "notes_on_the_results": {"notes": ["Every transition is moved up by 0.99 eV, which makes the least direct gap 7.38 eV, as in HSE06. The band gap in HSE06 is 7.31 eV, and without phonons nothing is absorbed between the two.", "The transition across r²SCAN's least direct gap, at the zone-boundary point k = (0.5, 0.5, 0), is allowed: its Kane energy 2|p|²/m is 1.20 eV, as a mean over polarisations (1.8 across c and 0.00 along c).", "Up to 14 eV, the mean ε₂, smoothed by 0.1 eV, has 6 peaks, of which the lowest in energy and the most prominent are 3.4 at 7.5 eV, 3.0 at 9.3 eV, 2.8 at 11.0 eV and 2.5 at 11.7 eV.", "Spin–orbit coupling, which is left out, narrows the least direct gap by 0.77 eV, and may move the onsets by as much."]}, "run_times": {"this_property": ["HSE06 single point with band energies (12 atoms, 32 k-points, bands at 4 k-points): 15 s on 16 vCPUs (Intel Xeon).", "r²SCAN single point with independent-particle optics (12 atoms, 128 k-points, 92 bands, k·p interpolation between the k-points): 50 s on 4 vCPUs (Intel Xeon).", "r²SCAN single point with independent-particle optics (12 atoms, 128 k-points, 1 k-point for the optics, 29 empty bands): 24 s on 4 vCPUs (Intel Xeon).", "Together these used 8.9 vCPU-minutes."]}}